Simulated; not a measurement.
{"formula": "RhIr2Sn4", "space_group": "R-3m", "property": "Mössbauer parameters", "of": {"nucleus": "193Ir"}, "method": {"name": "r²SCAN", "program": "dft", "known_error": "These runs use's own PAW data, which differ from the ground state's."}, "notes": ["Spin–orbit coupling is left out, which can move the gradients at and beside Ir and Sn. In our tests it moved some heavy elements' by next to nothing, and Bi's in Bi₂Se₃ by over half."], "values": {"sites": {"Ir": {"isomer_shift_mm_per_s": 0.07, "quadrupole_splitting_mm_per_s": -3.53, "Vzz_1e21_V_per_m2": -22.9, "asymmetry": 0, "Vzz_axis": "along c (along its bonds to Rh and Sn)"}}}, "structure": {"cell": {"a": 4.155, "c": 28.461}, "sites": [["Rh", "3a", 0, 0, 0], ["Ir", "6c", 0, 0, 0.097], ["Sn", "6c", 0, 0, 0.1985], ["Sn", "6c", 0, 0, 0.3793]], "relaxed_in": "r²SCAN", "starting_structure": "a calculated one from the Alexandria database"}, "ground_state": {"method": "r²SCAN", "program": "dft", "energy_above_hull_meV_per_atom": 43, "magnetic_order": "none"}, "notes_on_the_results": {"notes": ["The parameters are for atoms at rest. Velocities are for the γ ray of 73 keV. The splitting has the sign of eQVzz, for the ground level's tabulated quadrupole moment Q of +751 mb (Stone, IAEA, INDC(NDS)-0833, 2021).", "By Löwdin's projections in the DFT code, Ir's d orbitals hold 8.23 electrons, and dxy + dx²−y² − (dxz + dyz)/2 − dz² is +0.07, with z along the axis of Vzz. These counts move charge from anions to cations, so they compare only between sites with like neighbours, and to about 0.03 electron. A positive imbalance makes Vzz more positive, but uneven p orbitals, which aren't counted, often outweigh it.", "The isomer shift is against Ir metal, from the density at the nucleus by a straight line that is fitted to the measured shifts of 7 sites. So few sites make the known error itself unsure, and five of them are complex ions, which we calculated in salts of our own choice."]}, "run_times": {"this_property": ["r²SCAN single point with electric field gradients (7 atoms, 3,267 k-points): 46 s on 4 vCPUs (Intel Xeon).", "r²SCAN single point with electric field gradients on a coarser k-mesh as a check (7 atoms, 1,350 k-points): 42 s on 4 vCPUs (Intel Xeon).", "r²SCAN single point (7 atoms, 722 k-points): 23 s on 4 vCPUs (AMD EPYC).", "Together these used 7.4 vCPU-minutes."]}}